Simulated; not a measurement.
{"film": "amorphous Ga–Zn oxide (Ga:Zn = 1:1)", "defect": "one H in an oxygen vacancy", "method": "Plane-wave PAW DFT in VASP 6.6.1, with the potentials In_d, Ga_d_GW, Zn, O and H, at 450 eV, in a periodic amorphous cell of about 72 metal atoms, made self-consistent at the one k-point (¼, ¼, ¼). Each run begins with a rough one in PBEsol, which in a charged cell gives a BRMIX warning, as it starts from neutral atoms. Every run is a single point at a structure that r²SCAN relaxed in our DFT code, in a cell that a learned potential had quenched. A defect's structure is a minimum from a search about one site. It needn't be the lowest there, nor its charge the stable one. The cell has one defect for about 100 O, and a uniform background cancels any charge. Its O are matched to the perfect film's by the least movement, which also names any vacant site, and a distance from the defect is from the nearest of that site and its H. r²SCAN and LAK are meta-GGAs, and HSE06 is a screened hybrid. A shift is a core electron's binding energy, as XPS sees it, less its element's mean in the perfect cell. An initial-state shift has no hole, and is that of the depth of r²SCAN's 1s level, for the metals too. A shift with the hole comes from the cost in total energy of taking an electron from one atom's O 1s, In 3d, Ga 2p or Zn 2p shell and out of the cell, while the valence electrons relax, without spin, and the atoms and the other core electrons are held. That cost less the 1s level's depth is set against its mean over eight O, or two atoms of that metal, drawn at random from the perfect cell, and the difference is added to the initial-state shift. A defect's cell is aligned with the perfect one on the levels of the half of the atoms that lie furthest from the defect. The atoms described are any hydroxyl's O, the nearest metal to any H on metal and, where electrons are trapped, the nearby metal or pair of metals whose spheres gain most s electrons in r²SCAN. Beside an H, those must also match the metals that hold the electrons in our DFT code. If that leaves no O or no metal, the most changed one is added, which is that within 4 Å whose 1s level the defect moves most, up or down. In, Ga and Zn count as bonded to O within 2.65, 2.35 and 2.5 Å, and to H within 2.45, 2.2 and 2.25, and H to O within 1.3.", "film's_making": "The film is modelled by 8 cubic, periodic and stoichiometric cells of 162 atoms, with no surface and no hydrogen of their own. A learned potential cooled each from a melt, at 10 K/ps from 1,900 to 700 K, at no pressure. r²SCAN relaxed the cells to zero pressure, though a cube keeps a shear stress of about 1 GPa, and aged them: it put a vacancy (neutral, and +2) or a proton at each O, or a hydride beside each metal atom, relaxed, undid that and relaxed again, and kept any form that was over 0.04 eV lower with no O–O or metal–metal bond. A wider search can still find lower ones. A sputtered or ALD film isn't made so, and its structure may differ.", "known_errors": "An initial-state shift can have the wrong sign beside a defect: in our first 450 or so defects, r²SCAN's hole added 0.4 to 1.0 eV at a hydroxyl, and took 0.3 to 1.0 eV from a metal with trapped electrons, 0.2 ± 0.1 from a hydride's metal and 0.1 ± 0.2 from an O beside a vacancy. Beside a charged defect that was alone, with no free carriers, the shifts would be roughly 0.2 eV higher for each positive charge and lower for each negative one, which can be 100% of them, and that isn't added. The few drawn atoms leave the zero of the shifts with a hole unsure by about 0.04 eV, or 8% of a shift of 0.5 eV. In five defects' cells, a cutoff of 600 eV or four k-points moved r²SCAN's shifts by at most 0.01 eV, or 2% of their mean size. Between gases, such shifts were within about 5% of those of PySCF with all electrons, though each metal had only two or three gases. No larger cell was tried, and no second code has repeated a film.", "lab_check": "Against hydroxyls' measured O 1s shifts in eight crystalline hydroxides and oxyhydroxides, r²SCAN's were 14% (0.16 eV) off on average, mostly too small, which passes our bar of 25%. LAK's and HSE06's were 12% off. In amorphous InGaZnO₄, ZnGa₂O₄ and ZnAl₂O₄, seven separations of O 1s from a metal's line, less the same in that metal's own oxide, were 92% (0.23 eV) off in r²SCAN, which misses that bar, though the sources themselves scatter by 0.1 to 0.3 eV. The shifts of metal–metal bonds in GaSe and InSe had the right sign and were 33% too small, but are too few for a test. No shift at a vacancy or a hydride was checked.", "series": "XPS shifts: single H atoms in oxygen vacancies in amorphous Ga–Zn oxide (Ga:Zn = 1:1)", "cell": {"name": "cell 8, site 138", "atoms_with_no_defect": "Ga36 Zn36 O90", "side_Å": 12.65, "film's_density_g/cm³": 5.17}, "charge": "+1", "hydrogen_is": "H on metal", "metals_about_the_vacant_site_in_the_perfect_film": "Ga2Zn", "atoms_within_4_Å_of_the_defect_or_described_below,_by_their_numbers_in_this_cell,_xyz_in_Å": "the vacant site: 0.41 0.09 -0.20; H 161: 0.00 0.00 0.00; Ga 0: -0.43 -1.43 0.70; Zn 71: -0.94 1.47 -0.35; O 78: -2.38 0.58 -1.30; O 86: -1.08 -2.61 -0.59; O 87: -1.85 -1.22 1.86; O 149: 1.04 2.11 1.82; O 120: 0.89 -2.25 1.65; O 113: -1.81 1.86 1.39; O 157: 2.91 -0.34 1.33; Ga 24: 3.45 0.64 -0.09; O 73: 1.55 -2.58 -1.56; O 114: -0.24 3.17 -1.01; Ga 21: -0.50 1.83 2.74; Zn 54: 2.00 0.69 2.68; O 81: 2.85 2.37 -0.42; Zn 44: 1.21 3.41 0.41; Ga 29: -2.45 -0.80 -2.48; O 130: 3.70 -0.44 -1.55; Zn 45: 2.12 -3.03 0.34; Ga 30: -0.16 -2.86 -2.21; O 133: 0.20 0.26 3.60; Zn 39: -3.00 0.38 1.99; O 155: -0.95 -1.56 -3.24; O 144: 1.57 2.12 -3.31; Ga 7: 2.97 -1.83 -2.55", "atoms": [{"line": "O 1s of atom 157", "is": "the most changed O within 4 Å", "neighbours_(and_how_many_O_each_metal_has)": "Ga at 1.80 Å (4 O), Zn at 1.88 Å (3 O), Zn at 1.93 Å (4 O)", "from_the_defect_Å": 2.96, "in_the_perfect_film": "Ga at 1.81 Å (4 O), Zn at 1.85 Å (4 O), Zn at 1.91 Å (4 O)", "moved_from_there_Å": 0.18, "initial-state_shift_in_r²SCAN_eV": 0.12, "of_which_the_change_from_the_perfect_film_eV": 0.58, "shift_with_the_hole_eV": {"r²SCAN": 0.19, "LAK": 0.19, "HSE06": 0.2}}, {"line": "Ga 2p of atom 0", "is": "the nearest metal to an H on metal", "neighbours": "O at 1.82, 1.85 and 1.86 Å; H at 1.65 Å; nearest metal Zn at 3.03 Å", "from_the_defect_Å": 1.65, "in_the_perfect_film": "O at 1.82, 1.87, 1.87 and 1.87 Å; nearest metal Zn at 3.01 Å", "moved_from_there_Å": 0.14, "initial-state_shift_in_r²SCAN_eV": 0.32, "of_which_the_change_from_the_perfect_film_eV": 0.26, "shift_with_the_hole_eV": {"r²SCAN": 0.09, "LAK": 0.12, "HSE06": 0.08}}], "other_atoms_within_4_Å": {"columns": "the atom (and its neighbours), its distance from the defect in Å, its initial-state shift in r²SCAN, and the change in that from the perfect film, in eV", "rows": ["Zn 71 (3 O and 1 H, was 4 O) 1.78 0.98 0.75", "O 78 (Ga2Zn) 2.78 0.56 0.01", "O 86 (Ga2Zn) 2.88 0.20 -0.01", "O 87 (Ga2Zn) 2.90 0.22 -0.08", "O 149 (GaZn2) 2.92 -0.46 0.18", "O 120 (GaZn2) 2.93 -0.18 0.10", "O 113 (GaZn3) 2.95 0.67 0.02", "Ga 24 (4 O) 3.09 0.17 0.24", "O 73 (Ga2Zn) 3.21 0.25 0.05", "O 114 (GaZn3) 3.25 0.59 0.26", "Ga 21 (4 O) 3.33 0.15 0.09", "Zn 54 (4 O) 3.34 -0.18 0.20", "O 81 (Ga2Zn2) 3.34 0.86 0.25", "Zn 44 (5 O) 3.47 -0.34 0.51", "Ga 29 (4 O) 3.58 0.44 -0.08", "O 130 (Ga3, was Ga2) 3.59 -0.20 0.32", "Zn 45 (4 O) 3.60 0.27 0.08", "Ga 30 (4 O) 3.61 0.25 0.04", "O 133 (GaZn3) 3.62 0.41 0.09", "Zn 39 (4 O) 3.62 0.01 0.02", "O 155 (Ga3) 3.72 0.32 -0.07", "O 144 (Ga2Zn) 3.90 0.33 -0.01", "Ga 7 (4 O) 3.97 -0.36 0.14"]}, "initial-state_shifts_in_r²SCAN_of_the_cell's_89_O": {"mean_change_from_the_perfect_film_of_the_14_within_4_Å_eV": 0.12, "greatest_eV": {"here": 1.05, "at_the_same_sites_in_the_perfect_film": 1.09}, "number_over_+0.8_eV": {"here": 2, "at_the_same_sites_in_the_perfect_film": 2}}, "rough_addition_to_the_shifts_beside_the_defect_if_it_were_alone,_with_no_background_or_free_carriers,_as_a_point_charge_in_the_film's_calculated_static_permittivity_eV": 0.24, "mean_seconds_for_one_hole_on_16_vCPUs,_with_the_last_two_starting_from_r²SCAN's_orbitals": {"the start in PBEsol": 186, "r²SCAN": 272, "LAK": 346, "HSE06": 2696}, "run_times": ["r²SCAN ground state, with core levels and field gradients, in VASP, 2 runs (162 atoms): 515 to 551 s each on 16 vCPUs (AMD EPYC).", "single points with a core hole in r²SCAN, then LAK, then HSE06, in VASP, 2 runs (162 atoms): 3,296 to 3,711 s each on 16 vCPUs (AMD EPYC, Intel Xeon).", "LAK ground state, with core levels and field gradients, in VASP (162 atoms): 629 s on 16 vCPUs (AMD EPYC).", "HSE06 ground state, with core levels and field gradients, in VASP (162 atoms): 2,109 s on 16 vCPUs (AMD EPYC)."]}